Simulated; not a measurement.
{"formula": "Rb2LiFeCl6", "space_group": "Fm-3m", "property": "refractive index and optical absorption", "method": {"name": "r²SCAN+U by independent particles, moved to HSE06's gap, without excitons, local fields, phonons or spin–orbit coupling", "program": "dft", "known_error": "We have no test on magnets, and in our tests on 54 other crystals with direct gaps over 1.2 eV, it missed the refractive index measured below the gap by 3% on average."}, "notes": ["In a magnet one shift for all transitions is crude, and those within an ion's own shell, which colour many such crystals, are missing. Its magnetic order, with its orbitals, has less symmetry than the given structure, and so adds to any difference between polarisations. Domains, or warmth, would average that part out.", "The onsets share the error of HSE06's gap. In our tests on 44 magnetic insulators of 3d metals, HSE06 missed the measured gap, mostly an edge of absorption, by 0.7 eV on average, and was usually too wide.", "The remaining notes are on the crystal's structure and ground state.", "In our tests on five chlorides and bromides, the gap in r²SCAN with a U was up to 1.5 eV too narrow.", "r²SCAN+U can choose the wrong magnetic order, or give one to a crystal that really has none."], "caution": "Some of these results are doubtful; see the notes after them.", "structure": {"cell": {"a": 9.951}, "sites": [["Rb", "8c", 0.25, 0.25, 0.25], ["Li", "4a", 0, 0, 0], ["Fe", "4b", 0.5, 0.5, 0.5], ["Cl", "24e", 0.2589, 0, 0]], "relaxed_in": "r²SCAN+U (U = 2.5 eV on Fe)", "starting_structure": "a calculated one from the Open Quantum Materials Database"}, "values": {"refractive_index_at_long_wavelengths": 1.82, "electronic_permittivity": 3.31, "refractive_index_at_589_nm": 1.9, "abbe_number": 10, "onset_of_direct_absorption_at_1_per_μm_eV": 3.14, "onset_above_band_gap_eV": 0.22, "onset_of_direct_absorption_at_10_per_μm_eV": 3.39, "direct_absorption_at_589_nm_per_μm": 0, "efficiency_of_an_ideal_solar_cell_0.5_μm_thick_by_direct_absorption_percent": 3.3}, "ground_state": {"method": "r²SCAN+U", "program": "dft", "energy_above_hull_meV_per_atom": 0, "magnetic_order": "antiferromagnetic"}, "notes_on_the_results": {"notes": ["Every transition is moved up by 0.76 eV, which makes the least direct gap 2.92 eV, as in HSE06. That is also its band gap.", "The transition across r²SCAN+U's least direct gap is forbidden or nearly so: its Kane energy 2|p|²/m is under 0.01 eV. The first transition at that point whose mean Kane energy is 1 eV or more lies 0.94 eV higher.", "The polarisations' onsets lie close together: their spread, from where one reaches 1 per μm to where all do, is 0.02 eV.", "Up to 10 eV, the mean ε₂, smoothed by 0.1 eV, has peaks of 4.6 at 3.7 eV, 2.4 at 5.5 eV and 0.66 at 8.0 eV.", "Sunlight (AM1.5G) offers 2.3 mA/cm² above the band gap of 2.92 eV, of which a film 500 nm thick on a mirror, with no reflection at its front, absorbs 1.4. With only the radiative loss of a perfect absorber with that gap, a film's efficiency would be 3.3%.", "The order of its spins splits polarisations that the given structure makes alike, so the spread of the onsets is unsure, and the birefringence may owe something to that order."]}, "run_times": {"this_property": ["HSE06 single point with band energies (20 atoms, 3×3×3 k-mesh, bands at 6 k-points, spin-polarised): 53 s on 16 vCPUs (Intel Xeon).", "r²SCAN+U single point with independent-particle optics (20 atoms, 108 k-points, 179 bands, k·p interpolation between the k-points, spin-polarised): 58 s on 16 vCPUs (Intel Xeon).", "r²SCAN+U single point with independent-particle optics (20 atoms, 108 k-points, 1 k-point for the optics, 45 empty bands, spin-polarised): 59 s on 16 vCPUs (Intel Xeon).", "Together these used 45 vCPU-minutes."]}}